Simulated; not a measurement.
{"formula": "C6H6N2O5", "space_group": "P-1", "property": "refractive index and optical absorption", "method": {"name": "r²SCAN+rVV10 by independent particles, moved to HSE06's gap, without excitons, local fields, phonons or spin–orbit coupling", "program": "dft", "known_error": "In our tests on three crystals of molecules or rare-gas atoms the refractive index was 6 to 9% too high, partly because their relaxed cells are denser than the measured ones."}, "notes": ["Local fields, which are strong in a molecule or a molecular ion, would lower the index most along its bonds, and can halve the birefringence, though they hardly changed a carbonate's.", "The onsets rest on HSE06's gap, which is too narrow in such crystals, and leave out excitons, which lower a real edge and so take back much of that error, or reverse it. In our two tests, that gap lay 0.3 and 0.4 eV above the measured edge of absorption.", "Coordinates of k are in the reciprocal axes of the conventional cell.", "The remaining notes are on the crystal's structure and ground state.", "In a crystal of molecules, the gap in r²SCAN+rVV10 was typically 35 to 45% narrower than by G₀W₀ in our tests."], "structure": {"cell": {"a": 6.821, "b": 7.254, "c": 7.733, "alpha": 80.79, "beta": 74.28, "gamma": 68.97}, "sites": [["C", "2i", 0.0663, 0.2784, 0.2964], ["C", "2i", 0.0931, 0.5724, 0.774], ["C", "2i", 0.1894, 0.8331, 0.835], ["C", "2i", 0.219, 0.3302, 0.3722], ["C", "2i", 0.2271, 0.6303, 0.8424], ["C", "2i", 0.3283, 0.907, 0.9058], ["H", "2i", 0.1079, 0.4187, 0.7731], ["H", "2i", 0.2969, 0.8789, 0.3709], ["H", "2i", 0.3565, 0.5254, 0.8994], ["H", "2i", 0.3544, 0.6466, 0.3985], ["H", "2i", 0.3874, 0.1357, 0.9361], ["H", "2i", 0.4482, 0.2204, 0.5034], ["O", "2i", 0.2141, 0.5022, 0.3593], ["O", "2i", 0.2842, 0.0981, 0.8875], ["O", "2i", 0.349, 0.1796, 0.4462], ["O", "2i", 0.4075, 0.7541, 0.4012], ["O", "2i", 0.4733, 0.7901, 0.9744], ["N", "2i", 0.0325, 0.9705, 0.7677], ["N", "2i", 0.094, 0.0864, 0.298]], "relaxed_in": "r²SCAN+rVV10", "starting_structure": "a measured one from the Crystallography Open Database"}, "values": {"refractive_index_at_long_wavelengths": 1.73, "electronic_permittivity": 2.99, "refractive_index_at_589_nm": 1.77, "refractive_index_at_589_nm_by_polarisation": {"at 42° from c": 1.47, "at 35° from b": 1.86, "at 29° from a": 1.93}, "birefringence_at_long_wavelengths": 0.423, "birefringence_at_589_nm": 0.462, "abbe_number": 27, "onset_of_direct_absorption_at_1_per_μm_eV": 3.9, "onset_above_band_gap_eV": 0.05, "onset_of_direct_absorption_at_10_per_μm_eV": 5.23, "direct_absorption_at_589_nm_per_μm": 0, "efficiency_of_an_ideal_solar_cell_0.5_μm_thick_by_direct_absorption_percent": 0.1}, "ground_state": {"method": "r²SCAN+rVV10", "program": "dft", "energy_above_hull_meV_per_atom": 223, "magnetic_order": "none"}, "notes_on_the_results": {"notes": ["Every transition is moved up by 1.23 eV, which makes the least direct gap 3.87 eV, as in HSE06. The band gap in HSE06 is 3.85 eV, and without phonons nothing is absorbed between the two.", "The transition across r²SCAN+rVV10's least direct gap, at a point near k = (0.03, 0.26, −0.25), is weak: its Kane energy 2|p|²/m is 0.02 eV, as a mean over polarisations. The first transition at that point whose mean Kane energy is 1 eV or more lies 1.56 eV higher.", "Some polarisation reaches 1 per μm at 3.87 eV, and at 4.87 eV all of them do, a spread of 1.00 eV. The first polarisation lies at 24° from c and the last at 42° from b, 79° apart. In between, the strongest absorption falls back to 0.90 per μm, at 4.56 eV.", "Up to 11 eV, the mean ε₂, smoothed by 0.1 eV, has peaks of 3.8 at 5.7 eV, 4.5 at 6.4 eV, 1.0 at 8.4 eV and 1.6 at 10.1 eV.", "The remaining notes are on the crystal's structure and ground state.", "Its volume ends 8% smaller than in the measured structure from which it began. The calculation leaves out thermal and zero-point expansion."]}, "run_times": {"this_property": ["HSE06 single point with band energies (38 atoms, 36 k-points, bands at 9 k-points): 40 s on 16 vCPUs (AMD EPYC).", "r²SCAN+rVV10 single point with independent-particle optics (38 atoms, 60 k-points, 157 bands, k·p interpolation between the k-points): 43 s on 16 vCPUs (Intel Xeon).", "r²SCAN+rVV10 single point with independent-particle optics (38 atoms, 60 k-points, 1 k-point for the optics, 53 empty bands): 19 s on 16 vCPUs (AMD EPYC).", "Together these used 27 vCPU-minutes."]}}